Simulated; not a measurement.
{"material": "amorphous C₅₄H₂₆Si₂₀ at 1.998 g/cm³", "nominal_atomic_percent": {"C": 54.0, "H": 26.0, "Si": 20.0}, "how_its_cells_were_made": "Learned potentials (NEPs) cooled 6 melts of about 123 atoms (starting temperature 3700 to 4000 K) at 8 to 35 K/ps, at the stated density. Of several coolings of each, the amorphous one of lowest energy was annealed by the learned potential PET-MAD. The amorphous ones were 5 from NEP89 and 1 from the NEP fitted to PBEsol. VASP, in r²SCAN+rVV10 without spin, then relaxed each glass's atoms at 0 K. Springs hindered gas molecules from forming while it was hot. The density is an input. So fast a quench leaves far more dangling bonds than a real film has, and the composition may really crystallise or unmix.", "cell": "Number 5 of 6. One cell's values scatter about the glass's.", "atoms_in_the_cell": {"C": 66, "H": 32, "Si": 25}, "structure": {"method": "A learned potential's quench, last relaxed in r²SCAN+rVV10 by our DFT code.", "cubic_cell_side_angstrom": 10.827, "positions_angstrom": {"C": [[9.27, 10.3, 9.78], [9.14, 4.85, 0.15], [0.84, 8.31, 9.05], [2.26, 6.98, 3.16], [3.17, 3.86, 7.43], [2.67, 6.26, 7.5], [0.83, 9.77, 3.83], [7.08, 8.08, 2.17], [6.68, 1.51, 0.63], [4.01, 2.34, 9.3], [5.72, 10.19, 7.26], [8.39, 2.26, 4.05], [10.69, 0.12, 3.97], [1.66, 9.57, 8.55], [1.9, 1.09, 0.06], [2.15, 9.85, 4.61], [1.17, 4.43, 1.79], [3.81, 1.19, 8.53], [6.83, 0.5, 3.76], [3.07, 0.03, 0.32], [3.85, 3.77, 8.8], [2.86, 9.86, 1.46], [5.14, 7.13, 10.41], [10.28, 5.78, 8.22], [3.77, 6.88, 8.06], [2.99, 2.61, 6.69], [8.2, 0.89, 3.88], [4.48, 10.07, 6.4], [2.7, 4.99, 6.79], [3.5, 0.28, 6.24], [2.17, 2.64, 5.53], [7.07, 6.03, 7.67], [8.08, 7.38, 1.58], [9.36, 1.95, 9.49], [4.37, 6.84, 4.59], [2.44, 0.23, 5.27], [3.35, 4.68, 10.0], [0.17, 8.3, 0.98], [1.68, 1.45, 4.97], [3.24, 7.5, 4.15], [4.84, 5.51, 4.17], [5.12, 7.71, 5.56], [0.39, 1.38, 4.27], [4.25, 8.94, 5.64], [8.55, 7.75, 9.71], [6.22, 1.71, 6.51], [3.49, 1.38, 7.15], [6.17, 8.98, 8.06], [4.27, 4.91, 2.89], [6.1, 6.19, 10.66], [3.11, 8.8, 4.79], [5.68, 4.87, 5.04], [7.46, 9.21, 2.96], [6.64, 3.02, 6.48], [5.75, 0.41, 0.21], [3.94, 2.1, 10.7], [6.21, 10.04, 10.55], [6.45, 10.09, 3.38], [6.41, 0.56, 7.36], [4.33, 0.81, 0.27], [6.5, 3.66, 5.11], [9.28, 10.72, 3.67], [9.73, 0.72, 10.15], [8.84, 9.5, 3.1], [7.29, 3.25, 4.07], [2.55, 2.38, 0.44]], "H": [[4.88, 4.13, 8.63], [5.64, 1.44, 5.63], [4.59, 3.88, 2.78], [6.34, 1.97, 1.56], [4.06, 4.42, 10.81], [10.56, 1.95, 1.54], [5.75, 5.18, 0.04], [0.68, 1.56, 7.87], [0.63, 7.5, 6.35], [3.33, 8.9, 1.26], [3.34, 10.25, 2.36], [7.7, 1.15, 0.76], [7.23, 0.62, 8.07], [7.2, 3.83, 3.15], [1.24, 3.38, 2.09], [8.0, 6.05, 3.93], [0.97, 10.42, 8.48], [6.66, 2.31, 10.7], [1.71, 1.16, 9.81], [4.62, 5.48, 2.02], [9.04, 7.9, 7.01], [5.41, 9.82, 3.25], [6.02, 7.87, 2.02], [0.31, 8.86, 4.15], [2.44, 7.4, 2.17], [1.24, 7.26, 3.43], [6.11, 7.97, 5.15], [1.95, 9.39, 7.51], [2.66, 2.43, 1.54], [6.09, 1.27, 3.88], [9.45, 1.2, 6.7], [5.8, 5.41, 5.97]], "Si": [[1.84, 4.43, 5.22], [3.46, 6.53, 9.89], [9.77, 4.27, 7.23], [0.85, 6.97, 7.74], [3.28, 10.26, 9.32], [10.1, 2.86, 3.86], [7.96, 6.43, 0.05], [9.67, 8.01, 2.27], [1.24, 7.23, 10.6], [1.76, 4.05, 10.81], [5.11, 8.87, 9.66], [10.11, 8.7, 10.1], [7.46, 4.25, 7.7], [7.62, 9.41, 9.44], [1.02, 9.72, 1.85], [8.51, 3.48, 9.79], [9.43, 6.11, 3.56], [10.1, 2.02, 7.78], [10.74, 5.28, 9.97], [0.19, 0.77, 0.75], [5.63, 7.2, 7.39], [10.04, 4.52, 1.94], [8.67, 6.89, 8.05], [2.38, 5.14, 3.05], [10.42, 4.76, 5.12]]}}, "density": {"method": "It's an input.", "g_per_cm3": 2.0}, "pressure": {"method": "The static pressure at that density, in r²SCAN+rVV10 by our DFT code.", "known_error": "It was within 1.5 GPa of VASP's in 19 films. It depends on the quench, and isn't a prediction of a deposited film's stress.", "gpa": -1.4}, "thermal_conductivity": {"method": "Calculated by the harmonic theory of Allen and Feldman, in r²SCAN+rVV10 without spin, by our plane-wave PAW DFT code. That relaxed the cell's atoms again at its volume, to 0.003 eV/Å, and found its force constants by perturbation theory, at 500 eV and the k-point (¼, ¼, ¼). They were interpolated to 4×4×4 wavevectors. The long-ranged forces of the Born charges are left out in this cell, where the filled and empty levels at that k-point, which may be a defect's, lie within 0.5 eV, and the levels there are smeared by 0.05 eV. A mode's diffusivity sums its couplings to the others by the heat flux, and we gave that sum's delta function a Gaussian's standard deviation of 2 meV, which is four spacings of the lower half of the modes. The modes have Bose–Einstein statistics, and the structure is frozen at every temperature. Anharmonicity, the long free paths of sound waves, any electrons' heat and a film's interfaces are left out.", "known_error": "It failed its check, and can read far too low. For 17 films of silicon nitride, silicon and carbon at room temperature, it gave a median 0.7 of the measured value, and 0.4 to 1.0 for eight in ten. It told them apart no better than one constant does. Hydrogenated silicon came out at a third of the measured value, and a bulk diamond-like carbon at under a tenth. Three carbon films read 0.8 to 1.5 at room temperature, and 0.4 to 0.9 at 100 K.", "cautions": ["Some of these results are doubtful; see the notes after them."], "at_300_k_w_per_m_k": 0.862, "along_x_y_and_z_at_300_k_w_per_m_k": [0.799, 1.21, 0.583], "by_temperature_w_per_m_k": {"100 K": 0.361, "150 K": 0.55, "200 K": 0.689, "250 K": 0.789, "300 K": 0.862, "400 K": 0.958, "500 K": 1.02, "600 K": 1.05}, "notes_on_the_results": {"cautions": ["In this cell, halving or doubling the Gaussian changes the value at 100 K by 12%."]}}, "run_times": ["r²SCAN+rVV10 relaxation, perturbation theory and Allen–Feldman sums in our DFT code (123 atoms): 656 s on 16 vCPUs (AMD EPYC)."]}